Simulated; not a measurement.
{"material": "A free film of polar orthorhombic (Pca2₁) ZrO2 with (010) faces, 6 layers of cations thick, in a 2×1 cell, at its crystal's own lattice, bare, doped with 1 × (1 Sr for Zr and 1 O vacancy) in the cell", "series": ["A free film of ZrO2, 6 layers of cations thick, with 4 in each, at its crystal's own lattice, doped with 1 × (1 Sr for Zr and 1 O vacancy) in the cell. What changes is the phase and its face.", "A free film of a compound in the phase polar orthorhombic (Pca2₁) with (010) faces, 6 layers of cations thick, in a 2×1 cell, at its crystal's own lattice, bare, doped with 1 × (1 Sr for the host's cation and 1 O vacancy) in the cell. What changes is the compound.", "A free film of polar orthorhombic (Pca2₁) ZrO2 with (010) faces, 6 layers of cations thick, in a 2×1 cell, at its crystal's own lattice, bare, doped with 1 × (a dopant's neutral group) in the cell. What changes is the dopant."], "method": "Plane-wave PAW DFT in VASP 6.6.1, with static nuclei and a 600 eV cutoff, on a neutral periodic film of Zr23SrO47 with 14 Å of vacuum and a dipole correction. It was cut from the crystal's r²SCAN+rVV10 structure (indexed on a cell of 5.273, 5.062 and 5.085 Å at 90.0°, 90.0° and 90.0°), with a face of 10.169 × 5.273 Å at 90.0°. Energies are on a 1×2 k-mesh that is shifted off Γ. Levels are on a 1×2 one with Γ, which can miss a band's edge, and so are HSE06's energies, as differences from r²SCAN+rVV10's. One-shot HSE06 is HSE06's energy and levels on r²SCAN+rVV10's orbitals, without self-consistency. There is no vibrational energy, substrate or electrode. The cell has 24 cation sites, 4 in each layer, so the dopants aren't dilute. At each depth the learned potential PET-MAD, with an electrostatic term of ours, searched their sites and surroundings, from the undoped film's r²SCAN+rVV10 structure. The dopants stay in the named layers of cations, or for an anion beside them, and anything that only balances their charge may lie about a layer further. The middle is only 2 layers under a face's, so it isn't the bulk. It is both central layers, which dopants may share, so the sign of the vacuum's step there can depend on which the search took. r²SCAN+rVV10 relaxed the lowest few, with every atom free and steps from PET-MAD, and the other functionals' values are single points on the lowest that keeps the phase, or failing that the lowest. For the solution energy the undoped film takes up 1 cation of rock-salt SrO and gives off 1 cation of monoclinic ZrO2. By our own mark, a doped film keeps its phase if the bonds of the half of its cations that lie furthest from the dopants are, as vectors, within 0.16 Å of the undoped film's on average.", "known_errors": ["r²SCAN+rVV10's segregation energies, against 4 estimated from annealed surfaces (Y in ZrO2 and Al2O3, Ca in MgO and Mg in Al2O3): 143% off on average (our mark is 50%), and 3 are too large in size; 4 of 4 have the right sign. This missed our marks. Their trends across dopants, and the solution energies, are unchecked.", "The crystals' ionisation energies in HSE06, one-shot or self-consistent, against 9 from photoemission on oxides and GaN: 7% off on average (our mark is 10%), and 3 are too large in size; the changes between them are 71% off (mark 50%), and 24 of 27 go the right way. This missed our marks.", "A search with twice the effort, from another seed, found a lower form, by over 0.05 eV a cell, in 3 of 35 of the dopants' depths that keep their phase. The largest gain was 1.05 eV a cell, or 70% of their mean solution energy.", "In PBEsol, Quantum ESPRESSO's energies for each area differ from VASP's by 1.1% on average, in 82 of our bare films.", "On average over the 319 of our bare ZrO2 films that had both, one-shot HSE06 differs from self-consistent HSE06 by 0.2% in the energy for each area, +0.05 eV (+0.6%) in the ionisation energy and +0.12 eV (+2.4%) in the gap.", "A dopant's own empty level may be further off. One-shot gaps are wider than self-consistent ones by 10% in TiO2, 32% in CeO2, and within 5% of them in our other compounds that had both.", "A doped film often has several nearly tied forms, and which is lowest can change the vacuum's step by 1 eV, or as much as its whole size."], "doubts": ["Some of these results are doubtful; see the notes after them."], "thickness_at_the_crystal's_density_nm": 1.52, "segregation_energy_eV_per_Sr": {"about": "The film's energy with the dopants there, over that with them in its middle.", "in the top layer": {"r²SCAN+rVV10": -0.995, "r²SCAN": -0.913, "PBEsol": -0.714, "LDA": -0.748, "one-shot HSE06": -0.821, "methods_agree_on_the_sign": "yes"}, "in the second layer": {"r²SCAN+rVV10": 0.221, "r²SCAN": 0.168, "PBEsol": 0.285, "LDA": 0.41, "one-shot HSE06": 0.159, "methods_agree_on_the_sign": "yes"}}, "about_the_edges": "Against the vacuum beside each face. The film's own edges are its last filled and first empty levels, wherever in the film they lie.", "the_undoped_film's_own_edges_eV": {"r²SCAN+rVV10": {"top": {"ionisation_energy": 7.99, "electron_affinity": 3.94}, "bottom": {"ionisation_energy": 7.99, "electron_affinity": 3.94}, "gap": 4.05}, "one-shot HSE06": {"top": {"ionisation_energy": 8.76, "electron_affinity": 3.5}, "bottom": {"ionisation_energy": 8.76, "electron_affinity": 3.5}, "gap": 5.26}}, "about_the_sites": "Coordinations are Hoppe's effective ones, with their weighted bond lengths, and charges are Bader's. A vacancy's place is the undoped film's O site that is left over when the others are paired with the doped film's anions. Those often move so that two or more sites share the vacancy, and another of them, a few Å away, could then as well have been given.", "with_the_dopants": {"in the top layer": {"search": "PET-MAD relaxed 572 starts, of which 11 left the phase, and r²SCAN+rVV10 relaxed 3. The others ended +0.07 and +0.18 eV from this one.", "r²SCAN+rVV10_change_in_the_bonds_far_from_them_A": 0.02, "that_change_in_each_layer_from_the_top_A": [0.74, 0.19, 0.06, 0.03, 0.01, 0.01], "solution_energy_eV_per_Sr": {"r²SCAN+rVV10": -1.209, "r²SCAN": -1.141, "PBEsol": -1.03, "LDA": -1.109, "one-shot HSE06": -1.061, "methods_agree_on_the_sign": "yes"}, "change_from_the_undoped_film_in_the_top's_vacuum_over_the_bottom's_eV": {"r²SCAN+rVV10": -1.39, "r²SCAN": -1.4, "PBEsol": -1.3, "LDA": -1.31}, "the_film's_own_edges_eV": {"r²SCAN+rVV10": {"top": {"ionisation_energy": 6.6, "electron_affinity": 2.58}, "bottom": {"ionisation_energy": 8.0, "electron_affinity": 3.98}, "gap": 4.02}, "one-shot HSE06": {"top": {"ionisation_energy": 7.37, "electron_affinity": 2.13}, "bottom": {"ionisation_energy": 8.76, "electron_affinity": 3.53}, "gap": 5.24}}, "r²SCAN+rVV10_sites": [{"what": "Sr", "depth_under_the_top_layer_A": -0.47, "coordination": 4.8, "bond_A": 2.498, "bader_charge_e": 1.65}, {"what": "O vacancy", "depth_under_the_top_layer_A": -0.88, "distances_to_those_before_A": [1.78]}]}, "in the second layer": {"search": "PET-MAD relaxed 638 starts, of which 25 left the phase, and r²SCAN+rVV10 relaxed 5. Of PET-MAD's starts, 1 came from the forms that like dopants or hosts take. The others ended +0.00, +0.20, +0.26 and +0.32 eV from this one.", "r²SCAN+rVV10_change_in_the_bonds_far_from_them_A": 0.14, "that_change_in_each_layer_from_the_top_A": [0.59, 0.77, 0.55, 0.28, 0.09, 0.03], "solution_energy_eV_per_Sr": {"r²SCAN+rVV10": 0.007, "r²SCAN": -0.06, "PBEsol": -0.03, "LDA": 0.049, "one-shot HSE06": -0.082, "methods_agree_on_the_sign": "no"}, "change_from_the_undoped_film_in_the_top's_vacuum_over_the_bottom's_eV": {"r²SCAN+rVV10": -0.81, "r²SCAN": -0.81, "PBEsol": -0.74, "LDA": -0.74}, "the_film's_own_edges_eV": {"r²SCAN+rVV10": {"top": {"ionisation_energy": 7.23, "electron_affinity": 3.24}, "bottom": {"ionisation_energy": 8.04, "electron_affinity": 4.05}, "gap": 3.99}, "one-shot HSE06": {"top": {"ionisation_energy": 8.0, "electron_affinity": 2.79}, "bottom": {"ionisation_energy": 8.81, "electron_affinity": 3.6}, "gap": 5.21}}, "r²SCAN+rVV10_sites": [{"what": "Sr", "depth_under_the_top_layer_A": 2.4, "coordination": 7.2, "bond_A": 2.487, "bader_charge_e": 1.6}, {"what": "O vacancy", "depth_under_the_top_layer_A": 1.39, "distances_to_those_before_A": [2.19]}]}, "in the middle": {"search": "PET-MAD relaxed 636 starts, of which 120 left the phase, and r²SCAN+rVV10 relaxed 5. Of PET-MAD's starts, 1 came from the forms that like dopants or hosts take. The others ended +0.00, +0.19, +0.19 and +0.40 eV from this one.", "r²SCAN+rVV10_change_in_the_bonds_far_from_them_A": 0.12, "that_change_in_each_layer_from_the_top_A": [0.01, 0.02, 0.11, 0.73, 0.83, 0.38], "solution_energy_eV_per_Sr": {"r²SCAN+rVV10": -0.214, "r²SCAN": -0.228, "PBEsol": -0.316, "LDA": -0.36, "one-shot HSE06": -0.241, "methods_agree_on_the_sign": "yes"}, "change_from_the_undoped_film_in_the_top's_vacuum_over_the_bottom's_eV": {"r²SCAN+rVV10": 1.19, "r²SCAN": 1.19, "PBEsol": 1.07, "LDA": 1.08}, "the_film's_own_edges_eV": {"r²SCAN+rVV10": {"top": {"ionisation_energy": 7.99, "electron_affinity": 4.68}, "bottom": {"ionisation_energy": 6.8, "electron_affinity": 3.49}, "gap": 3.31}, "one-shot HSE06": {"top": {"ionisation_energy": 8.76, "electron_affinity": 4.25}, "bottom": {"ionisation_energy": 7.57, "electron_affinity": 3.06}, "gap": 4.51}}, "r²SCAN+rVV10_sites": [{"what": "Sr", "depth_under_the_top_layer_A": 7.8, "coordination": 7.2, "bond_A": 2.477, "bader_charge_e": 1.6}, {"what": "O vacancy", "depth_under_the_top_layer_A": 9.26, "distances_to_those_before_A": [4.07]}]}}, "r²SCAN+rVV10_structure_with_the_dopants_in_the_top_layer": {"cell_A": [[10.169, 0.0, 0.0], [0.0, 5.273, 0.0], [0.0, 0.0, 29.2]], "fractional_positions": {"O": "0.4944 0.9337 0.7596; 0.2600 0.3534 0.7495; 0.9644 0.7058 0.7443; 0.2113 0.8670 0.6926; 0.7489 0.2236 0.6844; 0.0059 0.2393 0.6809; 0.4912 0.2597 0.6780; 0.4728 0.7744 0.6690; 0.7422 0.7246 0.6689; 0.2381 0.3777 0.6592; 0.9982 0.7418 0.6530; 0.8048 0.1000 0.6012; 0.3175 0.1034 0.5979; 0.5706 0.3291 0.5966; 0.0385 0.3417 0.5938; 0.5425 0.8126 0.5799; 0.8077 0.6179 0.5736; 0.2978 0.6160 0.5722; 0.0685 0.8676 0.5690; 0.7542 0.2517 0.5064; 0.5034 0.2165 0.5062; 0.2521 0.2509 0.5054; 0.0013 0.2173 0.5022; 0.5028 0.7191 0.4934; 0.7521 0.7584 0.4930; 0.0008 0.7117 0.4912; 0.2538 0.7432 0.4905; 0.3119 0.1118 0.4259; 0.5636 0.3636 0.4249; 0.7945 0.1229 0.4231; 0.0364 0.3004 0.4163; 0.0690 0.8165 0.4040; 0.5494 0.8482 0.4004; 0.8090 0.6173 0.3996; 0.3058 0.6051 0.3972; 0.4982 0.2443 0.3380; 0.2503 0.2192 0.3371; 0.7549 0.8660 0.3284; 0.9920 0.7151 0.3258; 0.9976 0.2192 0.3252; 0.5020 0.7402 0.3142; 0.2463 0.7406 0.3129; 0.7321 0.3711 0.3046; 0.2163 0.2806 0.2518; 0.4939 0.2679 0.2472; 0.9964 0.8312 0.2412; 0.7146 0.8431 0.2404", "Sr": "0.5981 0.5457 0.7312", "Zr": "0.3667 0.0644 0.7192; 0.1276 0.5309 0.7119; 0.8892 0.9349 0.6984; 0.6144 0.0160 0.6385; 0.8621 0.4420 0.6324; 0.1378 0.0530 0.6286; 0.4060 0.4982 0.6259; 0.8808 0.9593 0.5411; 0.1229 0.5165 0.5386; 0.3757 0.9494 0.5382; 0.6302 0.5195 0.5380; 0.1319 0.0120 0.4604; 0.8718 0.4535 0.4581; 0.6234 0.0200 0.4575; 0.3812 0.4527 0.4561; 0.9082 0.9799 0.3728; 0.3730 0.9413 0.3653; 0.6332 0.5452 0.3631; 0.1195 0.4975 0.3628; 0.3669 0.4256 0.2887; 0.6164 0.0613 0.2835; 0.1179 0.0081 0.2823; 0.8474 0.6593 0.2746"}}, "notes_on_the_results": {"doubts": ["PET-MAD hasn't shown that the film with the dopants in the second layer returns to its phase with the host's own atoms put back, so its values may include a lasting rearrangement of the host.", "PET-MAD hasn't shown that the film with the dopants in the middle returns to its phase with the host's own atoms put back, so its values may include a lasting rearrangement of the host.", "With the dopants in the middle, the bonds of a face's layer change by 0.38 Å, though the film passes our mark, so the values that count from it include that rearrangement."]}, "run_times": ["a crystal's r²SCAN+rVV10 relaxation in VASP, with steps from PET-MAD, 10 runs (12 to 24 atoms): 274 to 1,537 s each on 16 vCPUs (AMD EPYC, Intel Xeon).", "a search of the faces with the learned potential PET-MAD, 4 runs (36 to 72 atoms): 146 to 364 s each on 16 vCPUs (AMD EPYC, Intel Xeon).", "a film's r²SCAN+rVV10 relaxation in VASP, with steps from PET-MAD, 18 runs (36 to 72 atoms): 512 to 1,462 s each on 16 vCPUs (AMD EPYC, Intel Xeon).", "a crystal's r²SCAN+rVV10 relaxation in VASP, with steps from PET-MAD, 3 runs (2 to 12 atoms): 77 to 446 s each on 8 vCPUs (AMD EPYC, Intel Xeon).", "a search of the dopants' sites with the learned potential PET-MAD, 12 runs (71 atoms): 213 to 1,559 s each on 32 vCPUs (AMD EPYC, Intel Xeon).", "a film's single points in VASP, in r²SCAN+rVV10, r²SCAN, PBEsol and the LDA, with Bader's charges by critic2, 4 runs (71 to 72 atoms): 1,528 to 2,119 s each on 16 vCPUs (AMD EPYC, Intel Xeon).", "a film's one-shot HSE06 single point in VASP, after one in r²SCAN+rVV10, 4 runs (71 to 72 atoms): 1,019 to 1,283 s each on 16 vCPUs (AMD EPYC, Intel Xeon).", "a crystal's single points in VASP, in r²SCAN+rVV10, r²SCAN, PBEsol and the LDA, with Bader's charges by critic2, 2 runs (2 to 24 atoms): 99 to 332 s each on 8 vCPUs (AMD EPYC).", "a crystal's one-shot HSE06 single point in VASP, after one in r²SCAN+rVV10 (24 atoms): 114 s on 16 vCPUs (Intel Xeon).", "a crystal's one-shot HSE06 single point in VASP, after one in r²SCAN+rVV10, 2 runs (2 to 12 atoms): 41 to 197 s each on 8 vCPUs (AMD EPYC).", "a crystal's single points in VASP, in r²SCAN+rVV10, r²SCAN, PBEsol and the LDA, with Bader's charges by critic2 (12 atoms): 179 s on 16 vCPUs (AMD EPYC).", "a search of the dopants' sites with the learned potential PET-MAD, 2 runs (71 atoms): 22 to 28 s each on 8 vCPUs (AMD EPYC, Intel Xeon)."]}